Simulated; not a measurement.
{"formula": "Ag5Te3", "space_group": "I4/mcm", "property": "orbital make-up of the electronic states", "method": {"name": "r²SCAN+rVV10, with Löwdin's projections of the states", "program": "our DFT code", "known_error": "In our tests on 61 crystals, our DFT code and VASP agreed within 0.05 eV on a centre and 1 point on a share nine times in ten, but another choice of orbitals often changes a share by 10 to 60% of itself, and typically moves a centre by 0.1 eV, or by 0.3 for an early metal's d and 0.7 for a metal's p."}, "notes": ["Our DFT code projects the states on free atoms' orbitals, made orthogonal by Löwdin's method, and our own script averages over energy, so counts and shares are approximate.", "A shell's centre is the mean energy of the middle 80% of its filled states, over all its element's atoms, and its marks are the means around their 10% and 90% points. Its count includes its share of the bonds, so a formally empty shell has one too.", "Energies are from the Fermi level, and states are counted down to −12 eV, or −17 for Te 5s and Te 5p. A shell may have gaps between its marks, so its centre is a mean and needn't be a level. Weight in a distant band can pull a mark far out, and the centre too.", "Densities of states are of both spins, and are converged to about 5%, except beside narrow peaks and in dips. Those at the Fermi level are averaged over about 0.1 eV, so beside a steep edge they take in its tail.", "The rest of the states lies in shells that aren't named, such as most elements' outer s, or in no orbital, as between the atoms. Most metals' empty p shells aren't projected on, so their neighbours' counts and shares take in part of that weight.", "These states are calculated without spin–orbit coupling, which would split Te 5p."], "values": {"filled_shells": {"Ag 4d": {"electrons_per_atom": 9.8, "centre_eV": -4.51, "lower_mark_eV": -5.6, "upper_mark_eV": -3.3}, "Te 5s": {"electrons_per_atom": 1.9, "centre_eV": -11.41, "lower_mark_eV": -12.2, "upper_mark_eV": -6.6}, "Te 5p": {"electrons_per_atom": 4.6, "centre_eV": -2.89, "lower_mark_eV": -5.8, "upper_mark_eV": -0.7}}, "states_at_the_fermi_level_per_eV_per_atom": 0.15, "mean_states_per_eV_per_atom_in_ranges_from_the_fermi_level": {"−1.5 to 0 eV": 0.44, "−0.3 to 0 eV": 0.25, "0 to 0.3 eV": 0.13, "0 to 1.5 eV": 0.14}, "shares_at_the_fermi_level_percent": {"Te 5p": 76, "Ag 4d": 14, "Te 5s": 1, "the rest": 10}, "states_at_the_fermi_level_per_eV_per_atom_of_its_element": {"Ag 4d": 0.034, "Te 5s": 0.003, "Te 5p": 0.31}}, "structure": {"cell": {"a": 10.612, "c": 6.923}, "sites": [["Ag", "4d", 0, 0.5, 0], ["Ag", "16j", 0.2738, 0, 0.25], ["Te", "4a", 0, 0, 0.25], ["Te", "8h", 0.1944, 0.6944, 0]], "relaxed_in": "r²SCAN+rVV10", "starting_structure": "a calculated one from the Alexandria database"}, "ground_state": {"method": "r²SCAN+rVV10", "program": "our DFT code", "energy_above_hull_meV_per_atom": 64, "magnetic_order": "none"}, "notes_on_the_results": {"notes": ["Within 1.5 eV of the Fermi level the density of states, per eV and atom and averaged over about 0.1 eV, is highest (0.60) at −0.65 eV. Within 1.5 eV of the Fermi level it is lowest (0.050) at +0.60 eV."]}, "run_times": {"this_property": ["Our DFT code, r²SCAN+rVV10 single point with density of states (16 atoms, 6×6×6 k-mesh, 12×12×12 k-mesh for the density of states): 2.0 min on 16 vCPUs (Intel Xeon)."]}}